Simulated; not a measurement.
{"material": "A free film of polar orthorhombic (Pca2₁) ZrO2 with (011) faces, 4 layers of cations thick, in a 1×2 cell, at its crystal's own lattice, with 1 × (O²⁻ added on the polarisation's positive face and O²⁻ taken off on its negative one) in the cell", "series": ["A free film of polar orthorhombic (Pca2₁) ZrO2 with (011) faces, in a 1×2 cell, at its crystal's own lattice, with 1 × (O²⁻ added on the polarisation's positive face and O²⁻ taken off on its negative one) in the cell. What changes is the thickness.", "A free film of a compound in the phase polar orthorhombic (Pca2₁) with (011) faces, 4 layers of cations thick, in a 1×2 cell, at its crystal's own lattice, with 1 × (O²⁻ added on the polarisation's positive face and O²⁻ taken off on its negative one) in the cell. What changes is the compound."], "method": "Plane-wave PAW DFT in VASP 6.6.1, with static nuclei and a 600 eV cutoff, on a neutral periodic film of Zr16O32 with 14 Å of vacuum and a dipole correction. It was cut from the crystal's r²SCAN+rVV10 structure (indexed on a cell of 5.273, 5.062 and 5.085 Å at 90.0°, 90.0° and 90.0°), with a face of 5.273 × 14.350 Å at 90.0°. Energies are on a 2×1 k-mesh that is shifted off Γ. Levels are on a 2×1 one with Γ, which can miss a band's edge, and so are HSE06's energies, as differences from r²SCAN+rVV10's. One-shot HSE06 is HSE06's energy and levels on r²SCAN+rVV10's orbitals, without self-consistency. There is no vibrational energy, substrate or electrode. The learned potential PET-MAD, with an electrostatic term of ours, relaxed 738 arrangements of a face on 1 cut of the crystal, with the inside held, and then 68 whole films. It also relaxed 3 starts made from the forms that like films take at another thickness or strain, in a smaller cell or in a like compound. With steps from PET-MAD, r²SCAN+rVV10 relaxed 8 structures, and this is the lowest. The others ended +0.03, +0.15, +0.15, +0.37, +0.44, +0.44 and +0.44 eV from it. One that only DFT keeps may have little or no barrier against leaving its phase. No larger cell was searched, and no other phase unless this film or a like one fell into it. Its cations were cut only as they can be in the face's smallest cell. Every atom was free, with no symmetry. The other functionals' values are single points on that structure and on its crystal's. By our own marks, a film keeps its phase if at most a twentieth of its middle layers' bonds break, as few are new, and as vectors they lie within 0.35 Å of the crystal's on average. A bond that moves by over 1.2 Å counts as broken.", "known_errors": ["We have no measured energy for this sort of ending.", "The crystals' ionisation energies in HSE06, one-shot or self-consistent, against 9 from photoemission on oxides and GaN: 7% off on average (our mark is 10%), and 3 are too large in size; the changes between them are 71% off (mark 50%), and 24 of 27 go the right way. This missed our marks.", "A search with twice the effort, from another seed, found a lower form, by over 0.02 J/m², in 3 of 34 films with an ending or moved ions that keep their phase. The largest gain was 0.09 J/m², or 8% of their mean surface energy.", "The records give the forms so found, but a film with no such start may have missed as much.", "In PBEsol, Quantum ESPRESSO's energies for each area differ from VASP's by 1.1% on average, in 82 of our bare films.", "On average over the 319 of our bare ZrO2 films that had both, one-shot HSE06 differs from self-consistent HSE06 by 0.2% in the energy for each area, +0.05 eV (+0.6%) in the ionisation energy and +0.12 eV (+2.4%) in the gap."], "doubts": ["Some of these results are doubtful; see the notes after them."], "thickness_at_the_crystal's_density_nm": 0.72, "r²SCAN+rVV10_phase": "Of the 62 bonds that its middle has as cut, it has broken 11, and it has made 5 new. As vectors they lie 0.75 Å from the crystal's. The coordination there is 6.1. So it has left its phase, as it was cut.", "energies": {"about": "The film's energy over that of its crystal, for the area of its two faces, so it's their mean.", "excess_energy_J_per_m2": {"r²SCAN+rVV10": 1.661, "r²SCAN": 1.426, "PBEsol": 1.31, "LDA": 1.53, "one-shot HSE06": 1.302, "HSE06": 1.299, "spread_as_percent_of_the_main_value": 22}, "the_compound's_usual_phase": "monoclinic (P2₁/c)", "the_film's_energy_over_that_phase's_crystal_meV_per_cation": {"r²SCAN+rVV10": 1015.1, "r²SCAN": 891.7, "PBEsol": 825.7, "LDA": 943.5, "one-shot HSE06": 831.0, "HSE06": 829.8}, "its_own_crystal's_part_of_that_meV_per_cation": {"r²SCAN+rVV10": 34.8, "r²SCAN": 50.0, "PBEsol": 52.3, "LDA": 40.1, "one-shot HSE06": 62.4, "HSE06": 62.7}, "energy_of_the_change_from_the_bare_film_eV": {"for": "each pair of charges", "r²SCAN+rVV10": 2.291, "r²SCAN": 2.282, "PBEsol": 2.177, "LDA": 2.171, "one-shot HSE06": 2.183, "HSE06": 2.205, "methods_agree_on_the_sign": "yes"}}, "r²SCAN+rVV10_stress": {"about": "The film's stress beyond its crystal's, as the mean of its two faces. It's positive where a face would shrink, and x is along the cell's first axis.", "excess_stress_N_per_m": {"xx": -2.19, "yy": 3.0, "xy": -0.23}}, "r²SCAN+rVV10_polarisation": {"the_crystal's_bound_charge_by_formal_charges": "1.82 e on each face of the cell (39 μC/cm²), positive on the bottom", "opposite_charge_of_the_moved_ions_e": 2}, "levels_eV": {"the_top's_vacuum_over_the_bottom's": {"r²SCAN+rVV10": -0.71, "r²SCAN": -0.71, "PBEsol": -0.66, "LDA": -0.66, "HSE06": -0.78}, "about_the_edges": "Against the vacuum beside each face. The film's own edges are its last filled and first empty levels, wherever in the film they lie.", "the_film's_own_edges": {"r²SCAN+rVV10": {"top": {"ionisation_energy": 5.87, "electron_affinity": 2.05}, "bottom": {"ionisation_energy": 6.58, "electron_affinity": 2.77}, "gap": 3.82}, "one-shot HSE06": {"top": {"ionisation_energy": 6.61, "electron_affinity": 1.62}, "bottom": {"ionisation_energy": 7.33, "electron_affinity": 2.34}, "gap": 4.99}, "HSE06": {"top": {"ionisation_energy": 6.52, "electron_affinity": 1.65}, "bottom": {"ionisation_energy": 7.29, "electron_affinity": 2.43}, "gap": 4.86}}}, "r²SCAN+rVV10_structure": {"about": "Coordinations are Hoppe's effective ones, with their weighted bond lengths. An anion's charge is Bader's, with its hydrogens'. A face's anions are those down to 1.2 Å under its outer layer of cations.", "space_group_within_0.05_A": "P1", "its_cut_leaves_two_like_faces": false, "the_crystal": {"coordination": 6.8, "bond_A": 2.148, "bader_charge_e": 2.68, "anions": ["8 O on 3 cations at 2.12 Å, -1.33 e", "8 O on 4 cations at 2.19 Å, -1.35 e"]}, "layers_of_cations_from_the_top": {"coordination": [5.0, 6.1, 6.2, 5.7], "bond_A": [2.07, 2.123, 2.129, 2.096], "bader_charge_e": [2.6, 2.65, 2.63, 2.61]}, "spacings_between_them_A": [1.335, 2.488, 1.026], "their_changes_from_the_crystal's_percent": [-25.6, 38.7, -42.8], "each_face's_anions_and_any_foreign_ones_inside": {"top": ["1 O on 2 cations at 2.06 Å, -1.34 e", "8 O on 3 cations at 2.13 Å, -1.31 e"], "bottom": ["1 O on 2 cations at 2.00 Å, -1.22 e", "8 O on 3 cations at 2.12 Å, -1.30 e"]}, "cell_A": [[5.273, 0.0, 0.0], [0.0, 14.35, 0.0], [0.0, 0.0, 20.3]], "fractional_positions": {"O": "0.5281 0.2326 0.6540; 0.2277 0.4939 0.6401; 0.6972 0.4781 0.6400; 0.6755 0.7371 0.6338; 0.2064 0.7387 0.6321; 0.2451 0.9832 0.6277; 0.7110 0.9832 0.6222; 0.1138 0.3502 0.5797; 0.1296 0.1372 0.5790; 0.1344 0.6100 0.5493; 0.1233 0.8610 0.5435; 0.6504 0.6014 0.5430; 0.6448 0.3472 0.5419; 0.6842 0.1188 0.5332; 0.6306 0.8429 0.5277; 0.2598 0.0358 0.4722; 0.2267 0.2656 0.4641; 0.8326 0.4711 0.4625; 0.8452 0.7135 0.4575; 0.3355 0.4803 0.4558; 0.8203 0.9726 0.4521; 0.3538 0.7253 0.4439; 0.7577 0.2345 0.4420; 0.1773 0.8566 0.3784; 0.4942 0.9794 0.3665; 0.8077 0.5899 0.3630; 0.3442 0.1506 0.3622; 0.2824 0.5972 0.3589; 0.8195 0.3658 0.3584; 0.8837 0.1105 0.3580; 0.2991 0.3624 0.3561; 0.7303 0.7922 0.3460", "Zr": "0.4540 0.3672 0.6252; 0.4149 0.6168 0.6184; 0.4749 0.1009 0.6160; 0.4308 0.8565 0.6077; 0.9398 0.4870 0.5652; 0.9211 0.7370 0.5574; 0.9756 0.9947 0.5494; 0.9503 0.2417 0.5322; 0.5540 0.6051 0.4363; 0.5518 0.3636 0.4326; 0.5912 0.0957 0.4269; 0.5577 0.8499 0.4183; 0.1213 0.9996 0.3818; 0.0635 0.4807 0.3808; 0.0494 0.7178 0.3760; 0.0620 0.2440 0.3733"}}, "notes_on_the_results": {"doubts": ["This film has left the phase that it was cut from, so its values are those of what it became, and its energy for each area isn't that phase's surface energy. ", "The bare film leaves this phase, so the energy of the change from it includes that, and is only rough. "]}, "run_times": ["a crystal's r²SCAN+rVV10 relaxation in VASP, with steps from PET-MAD, 10 runs (12 to 24 atoms): 274 to 1,537 s each on 16 vCPUs (AMD EPYC, Intel Xeon).", "a search of the faces with the learned potential PET-MAD, 5 runs (24 to 48 atoms): 180 to 637 s each on 16 vCPUs (AMD EPYC).", "a film's r²SCAN+rVV10 relaxation in VASP, with steps from PET-MAD, 10 runs (48 atoms): 482 to 2,153 s each on 16 vCPUs (AMD EPYC, Intel Xeon).", "relaxations with the learned potential PET-MAD, 3 runs (24 to 48 atoms): 44 to 65 s each on 8 vCPUs (AMD EPYC, Intel Xeon).", "a film's single points in VASP, in r²SCAN+rVV10, r²SCAN, PBEsol and the LDA, with Bader's charges by critic2 (48 atoms): 969 s on 16 vCPUs (AMD EPYC).", "a film's one-shot HSE06 single point in VASP, after one in r²SCAN+rVV10, 2 runs (24 to 48 atoms): 180 to 397 s each on 16 vCPUs (AMD EPYC).", "a film's HSE06 single point in VASP, after one in r²SCAN+rVV10 (48 atoms): 2,539 s on 32 vCPUs (Intel Xeon).", "a crystal's single points in VASP, in r²SCAN+rVV10, r²SCAN, PBEsol and the LDA, with Bader's charges by critic2, 3 runs (12 to 24 atoms): 179 to 378 s each on 16 vCPUs (AMD EPYC).", "a crystal's one-shot HSE06 single point in VASP, after one in r²SCAN+rVV10 (24 atoms): 203 s on 16 vCPUs (AMD EPYC).", "a crystal's HSE06 single point in VASP, after one in r²SCAN+rVV10, 4 runs (12 to 24 atoms): 850 to 3,417 s each on 32 vCPUs (AMD EPYC).", "a crystal's one-shot HSE06 single point in VASP, after one in r²SCAN+rVV10, 3 runs (12 atoms): 171 to 197 s each on 8 vCPUs (AMD EPYC).", "a film's r²SCAN+rVV10 relaxation in VASP, with steps from PET-MAD, 6 runs (24 atoms): 360 to 2,162 s each on 8 vCPUs (AMD EPYC, Intel Xeon).", "a film's single points in VASP, in r²SCAN+rVV10, r²SCAN, PBEsol and the LDA, with Bader's charges by critic2 (24 atoms): 341 s on 8 vCPUs (AMD EPYC).", "a film's HSE06 single point in VASP, after one in r²SCAN+rVV10 (24 atoms): 1,312 s on 16 vCPUs (AMD EPYC).", "a crystal's single points in VASP, in r²SCAN+rVV10, r²SCAN, PBEsol and the LDA, with Bader's charges by critic2 (12 atoms): 174 s on 8 vCPUs (AMD EPYC).", "a crystal's r²SCAN+rVV10 relaxation in VASP, with steps from PET-MAD, 2 runs (12 atoms): 330 to 446 s each on 8 vCPUs (Intel Xeon)."]}